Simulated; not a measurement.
{"material": "amorphous Zr₆₂Ti₂₇Y₁₁ oxide", "family": "amorphous high-κ oxides", "design": {"base": "Zr", "second": "Y", "second_percent": 11, "third": "Ti", "third_percent": 27, "fourth": null, "fourth_percent": 0, "nitrogen": 0}, "nominal_atomic_percent": {"O": 66.04, "Ti": 9.17, "Y": 3.74, "Zr": 21.05}, "method": "One cell of this glass, which learned potentials quenched from the melt and DFT then relaxed. One cell's values scatter about the glass's. Springs kept the hot anions from pairing. So fast a quench leaves more disorder than a real glass has, and the composition may really crystallise or unmix. VASP then calculated the cells in r²SCAN+rVV10 at one k-point, without spin. A cell counts as relaxed if no force is over 0.15 eV/Å. A learned potential proposes how the ions follow a strain or a field, and directions in which it slides are pinned. That can leave one cell's modulus a fifth too high. The moduli are Voigt's averages, an upper bound. Neighbours are counted within 1.32 times the cation's usual distance to its three nearest anions, and their means are over the cations. The mean bond length averages each kind of bond's median. The formation energy is from the elements' crystals and molecules, whose runs had their own cutoff and k-meshes, with no correction. The electrons' responses are plain r²SCAN's. The spectrum is of independent electrons on a finer mesh, with the empty bands raised by HSE06's shift. Tauc's line is fitted where α is 30,000 to 200,000 per cm, and no gap is given where it ends well below the cells' lowest transitions. The index is at 633 nm, from ε∞ in a finite field, with that spectrum's dispersion.", "check_against_measurements": {"summary": "Against measurements on dense films and bulk glasses of oxides and oxynitrides, this method's mean error, and its root-mean-square error in a change, were: density 1% low and 5% (45 cases); Young's modulus 18% low and 21% (29 cases); index 1% high and 3% (34 cases); dielectric constant κ 3% low and 37% (76 cases); Tauc gap 13% low and 23% (31 cases, and 1 with no value). Over amorphous materials of all sorts, they were 1% high and 2% for 50 bond lengths, and 1% high and 13% for 53 coordination numbers. No formation energy or thermal conductivity was compared.", "properties": {"density": {"bar": "met", "least_change_taken_as_resolved": "12%"}, "Young's modulus": {"bar": "missed, with an error in a change of 21% (23% among films), against a bar of 11% and 64% for predicting no change", "least_change_taken_as_resolved": "26%"}, "refractive index": {"bar": "missed, with an error in a change of 4.1% among films, against a bar of 3.5% and 19% for predicting no change", "least_change_taken_as_resolved": "7%"}, "dielectric constant κ": {"bar": "missed, with an error in a change of 37% (45% among films), against a bar of 15% and 90% for predicting no change", "least_change_taken_as_resolved": "57%"}, "Tauc gap": {"bar": "missed, with an error in a change of 23%, against a bar of 9% and 39% for predicting no change", "least_change_taken_as_resolved": "26%"}, "mean bond length": {"bar": "missed, with an error in a change of 2.7% among films, against a bar of 2% and 22% for predicting no change", "least_change_taken_as_resolved": "4%"}, "mean coordination number": {"bar": "missed, with an error in a change of 13% (15% among films), against a bar of 10% and 69% for predicting no change", "least_change_taken_as_resolved": "17%"}}}, "known_limit": "In the comparison with measurements, five of nine films with much La or Zr had a calculated κ of 1.6 to 1.8 times the measured one, though two of LaLuO₃ had a third too little. So a rise in κ that comes from adding either may not be real.", "atoms_in_the_cell": {"O": 65, "Ti": 10, "Y": 2, "Zr": 21}, "density_g_per_cm3": 5.217, "youngs_modulus_gpa": 155.56, "mean_coordination": 6.576, "mean_bond_length_angstrom": 2.111, "formation_energy_ev_per_atom": -3.599, "bulk_modulus_gpa": 141.402, "shear_modulus_gpa": 59.074, "failures": [], "structure_from_the_learned_potential": {"cubic_cell_side_angstrom": 10.477, "positions_angstrom": {"O": [[10.26, 4.006, 7.393], [9.169, 8.65, 4.729], [3.374, 5.486, 7.672], [0.504, 2.751, 9.767], [8.875, 0.389, 2.694], [1.798, 7.622, 2.865], [10.194, 3.251, 4.617], [5.535, 3.899, 7.799], [10.233, 7.7, 10.143], [3.701, 7.89, 4.927], [2.355, 8.074, 0.137], [10.439, 2.696, 2.063], [8.378, 2.552, 8.528], [7.061, 1.567, 6.572], [9.993, 4.722, 0.501], [3.997, 6.194, 1.203], [7.316, 6.758, 4.878], [2.029, 2.452, 3.97], [1.339, 0.23, 5.006], [5.456, 6.081, 9.588], [4.96, 3.578, 0.286], [3.813, 0.544, 4.205], [6.512, 6.851, 7.464], [3.975, 8.832, 2.447], [2.661, 2.445, 0.953], [1.241, 10.226, 2.536], [7.775, 3.837, 4.585], [7.072, 7.185, 0.814], [7.713, 1.296, 0.171], [9.136, 0.139, 7.781], [9.173, 8.146, 7.26], [8.014, 9.346, 9.649], [2.319, 3.723, 6.191], [1.041, 6.29, 7.748], [5.538, 4.208, 2.855], [2.965, 2.615, 8.652], [7.916, 4.686, 7.045], [6.574, 9.772, 1.819], [4.504, 2.621, 5.523], [0.251, 5.139, 3.012], [6.231, 1.526, 3.513], [9.395, 1.033, 5.269], [6.279, 9.453, 7.7], [7.446, 4.501, 10.278], [9.658, 7.712, 2.173], [5.356, 1.039, 9.05], [8.327, 6.419, 9.065], [1.064, 1.512, 7.167], [5.695, 6.664, 3.006], [8.016, 5.512, 2.553], [3.591, 8.133, 8.037], [6.506, 9.441, 4.805], [2.099, 5.913, 4.859], [8.023, 2.945, 1.987], [1.181, 8.307, 5.462], [5.01, 8.809, 10.058], [2.698, 4.539, 2.832], [4.904, 5.325, 5.192], [0.149, 10.276, 10.341], [3.952, 0.227, 6.756], [4.716, 1.047, 1.233], [2.088, 5.078, 10.038], [9.865, 5.9, 5.387], [3.1, 0.148, 9.596], [0.894, 9.512, 7.993]], "Ti": [[6.502, 5.226, 4.172], [4.317, 4.228, 6.516], [4.327, 9.94, 8.38], [1.404, 4.244, 4.349], [4.141, 2.176, 10.119], [4.87, 9.731, 1.202], [6.791, 5.032, 8.458], [9.801, 9.148, 9.025], [9.038, 4.01, 3.131], [7.385, 1.09, 2.075]], "Y": [[4.107, 2.506, 2.843], [7.476, 8.177, 3.016]], "Zr": [[8.92, 2.972, 10.449], [8.76, 2.827, 6.347], [2.633, 1.648, 5.861], [3.635, 6.495, 3.271], [3.404, 6.657, 9.739], [7.359, 0.743, 8.65], [0.868, 8.719, 1.171], [7.348, 8.233, 6.184], [5.893, 5.331, 1.156], [0.101, 1.25, 3.539], [5.726, 0.768, 5.282], [9.562, 6.001, 7.324], [6.649, 7.883, 9.262], [2.568, 7.175, 6.563], [1.399, 3.96, 1.19], [2.635, 9.393, 3.967], [0.085, 7.148, 4.065], [8.942, 6.377, 0.594], [1.348, 0.962, 9.057], [10.278, 9.889, 6.208], [1.603, 4.14, 8.214]]}}, "structure_relaxed_by_dft": {"cubic_cell_side_angstrom": 10.476, "positions_angstrom": {"O": [[10.247, 4.015, 7.377], [9.162, 8.652, 4.721], [3.379, 5.485, 7.676], [0.512, 2.77, 9.762], [8.895, 0.394, 2.677], [1.804, 7.623, 2.857], [10.207, 3.262, 4.618], [5.541, 3.889, 7.821], [10.203, 7.722, 10.14], [3.698, 7.883, 4.932], [2.331, 8.059, 0.137], [10.449, 2.695, 2.057], [8.387, 2.559, 8.529], [7.063, 1.568, 6.573], [9.993, 4.723, 0.512], [3.997, 6.186, 1.194], [7.292, 6.765, 4.884], [2.036, 2.442, 3.968], [1.339, 0.232, 5.037], [5.466, 6.067, 9.588], [4.988, 3.562, 0.317], [3.819, 0.548, 4.199], [6.514, 6.856, 7.476], [3.984, 8.81, 2.461], [2.668, 2.44, 0.935], [1.252, 10.226, 2.551], [7.78, 3.845, 4.588], [7.073, 7.194, 0.82], [7.724, 1.295, 0.17], [9.126, 0.139, 7.757], [9.163, 8.139, 7.255], [8.011, 9.36, 9.633], [2.333, 3.738, 6.176], [1.033, 6.277, 7.729], [5.52, 4.219, 2.881], [2.998, 2.62, 8.655], [7.906, 4.692, 7.051], [6.579, 9.772, 1.819], [4.512, 2.616, 5.526], [0.252, 5.131, 3.007], [6.236, 1.522, 3.493], [9.4, 1.036, 5.257], [6.258, 9.442, 7.71], [7.454, 4.501, 10.294], [9.665, 7.702, 2.181], [5.357, 1.023, 9.063], [8.32, 6.415, 9.07], [1.073, 1.625, 7.195], [5.696, 6.655, 3.007], [8.014, 5.513, 2.55], [3.575, 8.134, 8.034], [6.491, 9.443, 4.804], [2.066, 5.922, 4.844], [8.023, 2.951, 1.992], [1.181, 8.305, 5.462], [4.995, 8.787, 10.064], [2.701, 4.537, 2.827], [4.919, 5.319, 5.238], [0.15, 10.289, 10.337], [3.949, 0.227, 6.755], [4.698, 1.023, 1.226], [2.087, 5.071, 10.022], [9.832, 5.899, 5.371], [3.095, 0.139, 9.572], [0.885, 9.556, 7.978]], "Ti": [[6.493, 5.224, 4.196], [4.328, 4.213, 6.539], [4.32, 9.916, 8.368], [1.415, 4.234, 4.344], [4.161, 2.17, 10.119], [4.875, 9.711, 1.209], [6.797, 5.031, 8.481], [9.801, 9.167, 9.016], [9.037, 4.017, 3.134], [7.401, 1.086, 2.062]], "Y": [[4.109, 2.5, 2.828], [7.47, 8.176, 3.021]], "Zr": [[8.932, 2.973, 10.451], [8.769, 2.829, 6.353], [2.635, 1.651, 5.869], [3.628, 6.504, 3.246], [3.403, 6.648, 9.738], [7.354, 0.752, 8.641], [0.853, 8.725, 1.173], [7.322, 8.237, 6.19], [5.898, 5.317, 1.167], [0.117, 1.254, 3.535], [5.725, 0.778, 5.267], [9.549, 6.004, 7.315], [6.654, 7.884, 9.274], [2.571, 7.153, 6.553], [1.408, 3.964, 1.172], [2.638, 9.395, 3.982], [0.095, 7.13, 4.065], [8.936, 6.375, 0.604], [1.355, 0.97, 9.054], [10.238, 9.859, 6.176], [1.592, 4.111, 8.193]]}}, "run_times": ["melt and quench on the learned potential PET-MAD-S 1.6 (with VASP's single points, to correct its pressure), 6 runs (98 to 100 atoms): 4,254 to 9,367 s each on 4 vCPUs (AMD EPYC, Intel Xeon).", "r²SCAN+rVV10 relaxation in VASP, 6 runs (98 to 100 atoms): 453 to 1,515 s each on 16 vCPUs (AMD EPYC, Intel Xeon).", "r²SCAN response to a field in VASP, 4 runs (100 atoms): 1,196 to 1,930 s each on 16 vCPUs (AMD EPYC, Intel Xeon).", "r²SCAN+rVV10 force constants in VASP, 4 runs (100 atoms): 714 to 1,115 s each on 16 vCPUs (AMD EPYC).", "r²SCAN+rVV10 elastic constants in VASP, 6 runs (98 to 100 atoms): 1,042 to 1,520 s each on 16 vCPUs (AMD EPYC, Intel Xeon).", "HSE06 levels in VASP, 4 runs (100 atoms): 287 to 367 s each on 16 vCPUs (AMD EPYC).", "r²SCAN optical spectrum in VASP, 4 runs (100 atoms): 809 to 1,077 s each on 16 vCPUs (AMD EPYC, Intel Xeon)."]}